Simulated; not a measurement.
{"formula": "YZr2Zn", "space_group": "Immm", "property": "electric field gradients and quadrupole couplings", "method": {"name": "r²SCAN", "program": "dft", "known_error": "In our tests on 74 crystals, 83 quadrupole couplings of various elements lay typically 10% from the measured ones, and within 25% four times in five, though small ones can be far off."}, "notes": ["The gradients are for atoms at rest. Vzz is the tensor's principal value of largest size. A coupling is the size of eQVzz/h, for the isotope's tabulated quadrupole moment Q (Stone, IAEA, INDC(NDS)-0833, 2021)."], "caution": "Some of these results are doubtful; see the notes after them.", "values": {"sites": {"Y": {"Vzz_1e21_V_per_m2": -7.06, "asymmetry": 0.84}, "Zr": {"Vzz_1e21_V_per_m2": -5.83, "asymmetry": 0.98, "isotope": "91Zr", "quadrupole_coupling_size_MHz": 24.8, "highest_NQR_line_MHz": 6.59}, "Zn": {"Vzz_1e21_V_per_m2": 1.97, "asymmetry": 0.53, "Vzz_axis": "along b", "isotope": "67Zn", "quadrupole_coupling_size_MHz": 5.8, "highest_NQR_line_MHz": 1.66}}}, "structure": {"cell": {"a": 3.392, "b": 5.021, "c": 10.812}, "sites": [["Y", "2a", 0, 0, 0], ["Zr", "4j", 0.5, 0, 0.2861], ["Zn", "2c", 0.5, 0.5, 0]], "relaxed_in": "r²SCAN", "starting_structure": "a calculated one from the Alexandria database"}, "ground_state": {"method": "r²SCAN", "program": "dft", "energy_above_hull_meV_per_atom": 67, "magnetic_order": "none"}, "notes_on_the_results": {"notes": ["At Y and Zr, a coarser mesh of k-points may change the gradient by up to a quarter, or by 0.04 × 10²¹ V/m² where it is small.", "Where the asymmetry is near 1, Vzz's sign and axis say little."]}, "run_times": {"this_property": ["r²SCAN single point with electric field gradients, 2 runs (4 atoms): 15 s (4,096 k-points) and 26 s (11,979 k-points) on 16 vCPUs."]}}